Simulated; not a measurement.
{"subject": "Diffusion of one V adatom on Ni(111)", "series": ["Adatoms on Ni(111), in which the adatom changes", "V adatoms on metals' close-packed faces, in which the substrate's metal changes"], "substrate": "The cell has Ni₆₄ and one adatom, in 10.05 × 10.05 Å at 60°, and is 22.0 Å high. It was cut from the fcc crystal (a = 3.554 Å in RPBE), with close-packed rows along x, and its lowest 32 atoms are held. In RPBE the slab's moments of over 0.3 μB are all parallel. The clean slab was relaxed in each semilocal method, also from one random shake, which found nothing lower by over 0.02 eV. No other reconstruction was tried, whatever the real face does.", "method": {"RPBE": "Plane-wave PAW in the DFT code, with a cutoff of 420 eV (the middle of a smooth one), 3 × 3 k-points centred on Γ, Gaussian smearing of 0.15 eV extrapolated to zero, and a dipole correction. Spin is collinear, with a free moment. Each site and saddle is converged to 0.03 eV/Å on DFT's own forces, and each saddle's DFT curvature along its path is negative or nearly zero, unless a doubt says otherwise. Forces had an SCF tolerance of 1e-6 eV an atom, which is looser than the default. Each energy had the default, and the program's search for lower electronic states. In a magnetic slab that search keeps the order of the slab's moments.", "r²SCAN+rVV10": "Converged in the same way at its own lattice constant (-2.5%), with a cutoff of 510 eV. Its points began at RPBE's, and it had no search of its own for other sites or paths.", "search": "The learned potential PET-OMat-S v1.0.0, corrected to this case's 12 RPBE points, proposed the structures. From 6 unlike places it found 2 sites and traced 2 paths between sites, and 4 exchanges with one surface atom, of which DFT followed the lowest if it came within about 0.6 eV of the hops. Every energy here is DFT's, but which sites a saddle joins, and the stability of each point in other directions, rest on that corrected potential. An exchange that DFT didn't follow can still end far below the adatom's lowest site.", "left_out": "The energies have no zero-point or thermal part, and no spin–orbit coupling. The cell is neutral, and the surface has no defects but those named."}, "known_errors": ["Against 87 measured barriers on flat faces, mostly of metals, r²SCAN+rVV10's median error is 26% (0.08 eV), more often too high than too low, which misses our mark of 20%. Between cases that share an adatom or a substrate and differ by over 0.1 eV, it has the right order in 169 of 186 pairs, with a mean error of 47% of the mean difference. The measurements have errors too, and those of different laboratories sometimes differ severalfold. On the 67 that all three have, the median errors are 25% in r²SCAN+rVV10, 26% in PBEsol and 19% in RPBE.", "Against 26 measured adsorption energies of metal atoms, nearly all on metals, r²SCAN+rVV10's median error is 26% (0.53 eV; always guessing the measured median gives 15%), and it binds too strongly in 21. That misses our mark of 10%.", "A harder search from other starts, begun on another potential, was made for 24 random cases of this sort. It changed none of 31 barriers by over 0.03 eV, and 2 more had a value in only one of the searches. Rearranged structures are only met by chance, and it met one over 0.1 eV below the usual search's lowest in 1 of those cases. In one its lowest site was 1.6 eV (20%) higher.", "In 15 random cases on flat metals, two more layers with a finer k-mesh and more vacuum changed barriers by a mean of 0.01 eV (2% of their mean size) and at most 0.03 eV, and adsorption energies by a mean of 0.04 eV (1% or less of their mean size) and at most 0.14 eV. In 1 case the larger cell gave no barrier. In one more the two cells' lowest sites were unlike structures, 2.8 eV apart.", "In 11 random cases on flat metals, a wider cell changed barriers by a mean of 0.01 eV (3% of their mean size) and at most 0.07 eV, and adsorption energies by a mean of 0.04 eV (1% of their mean size) and at most 0.11 eV. In one more the two cells' lowest sites were unlike structures, 1.1 eV apart."], "meanings": "An adsorption energy is from the clean slab and the free atom, and is negative where the atom binds. A barrier for hopping is the highest saddle on the lowest route that was found from the adatom's lowest site to a copy of it, less that site's energy. A structure counts as rearranged, and not as a site, if an atom of the slab has left its place, or if the adatom lies over 2 Å below where it would touch the slab from above (by covalent radii).", "energies_eV": {"barrier for hopping, in the easiest direction": {"RPBE": 0.078, "r²SCAN+rVV10": 0.075}, "adsorption energy": {"RPBE": -3.605, "r²SCAN+rVV10": -3.801}}, "rates_per_second": {"about": "At 25, 100, 250 and 400 °C, for crossing one copy of that saddle from the site that its barrier counts from, by transition-state theory with no tunnelling or recrossing. Every method takes RPBE's prefactors, which treat the adatom alone, on a held slab, as a quantum harmonic oscillator. The prefactors haven't been checked against measurements, and an error of 0.1 eV in a barrier changes a rate 49-fold at 25 °C and 5.6-fold at 400 °C.", "hopping, in the easiest direction": {"prefactor": "2.6e12, 2.6e12, 2.6e12, 2.6e12 (from vibrations of 3.2, 3.3 and 4.8 THz at the site, and 3.9 and 5.0 THz across the saddle)", "RPBE": "1.3e11, 2.3e11, 4.7e11, 6.8e11", "r²SCAN+rVV10": "1.4e11, 2.6e11, 5.0e11, 7.2e11"}}, "routes_in_RPBE": {"barrier for hopping, in the easiest direction": "Routes of this height span the whole plane. On the corrected potential one of them has 2 moves, of 1.4 and 1.5 Å, and advances by (2.5, 0.0) Å."}, "sites_and_saddles_in_RPBE": {"lowest site": {"place": "an hcp hollow (above an atom of the second layer)", "nearest_neighbours_A": "3 Ni at 2.25", "height_over_the_clean_slab's_outermost_atom_A": 1.67, "most_displaced_atom_of_the_slab": "Ni, by 0.07 Å", "adatom's_Bader_charge_e": 0.77, "adatom's_Hirshfeld_moment_muB_along_the_top_layer's": -2.12, "change_in_the_work_function_eV": -0.91, "atoms_around_the_adatom_A": "V 0.00 0.00 0.00; Ni 1.32 0.76 -1.66; Ni -1.32 0.76 -1.66; Ni 0.00 -1.52 -1.66; Ni 0.00 2.89 -1.63; Ni 2.51 -1.45 -1.63; Ni -2.51 -1.45 -1.63; Ni 0.00 0.00 -3.70; Ni 2.52 2.91 -1.66; Ni -2.52 2.91 -1.66; Ni 3.79 0.72 -1.66; Ni -3.79 0.72 -1.66; Ni -1.26 -3.64 -1.66; Ni 1.26 -3.64 -1.66"}, "saddle of the hop": {"energy_over_the_lowest_site_eV": 0.078, "place": "a bridge", "nearest_neighbours_A": "2 Ni at 2.21, 1 Ni at 2.58", "height_over_the_clean_slab's_outermost_atom_A": 1.7, "most_displaced_atom_of_the_slab": "Ni, by 0.12 Å", "adatom's_Bader_charge_e": 0.75, "adatom's_Hirshfeld_moment_muB_along_the_top_layer's": -2.31, "change_in_the_work_function_eV": -0.92, "adatom's_rough_share_of_the_motion_along_the_path": 0.96, "atoms_around_the_adatom_A": "V 0.00 0.00 0.00; Ni -1.37 -0.08 -1.74; Ni 1.37 -0.08 -1.74; Ni 0.00 2.03 -1.60; Ni 0.00 -2.21 -1.61; Ni -2.53 2.10 -1.68; Ni 2.53 2.10 -1.68; Ni -2.53 -2.27 -1.69; Ni 2.53 -2.27 -1.69; Ni 0.00 -0.82 -3.74; Ni -3.80 -0.10 -1.70; Ni 3.80 -0.10 -1.70; Ni -1.25 1.36 -3.73; Ni 1.26 1.36 -3.73"}, "other site 1": {"energy_over_the_lowest_site_eV": 0.031, "place": "an fcc hollow (above no atom of the second layer)", "nearest_neighbours_A": "3 Ni at 2.26", "height_over_the_clean_slab's_outermost_atom_A": 1.72, "most_displaced_atom_of_the_slab": "Ni, by 0.06 Å", "adatom's_Bader_charge_e": 0.76, "adatom's_Hirshfeld_moment_muB_along_the_top_layer's": -2.24, "change_in_the_work_function_eV": -0.94, "atoms_around_the_adatom_A": "V 0.00 0.00 0.00; Ni 0.00 1.51 -1.69; Ni -1.30 -0.76 -1.69; Ni 1.31 -0.75 -1.68; Ni -2.51 1.45 -1.68; Ni 2.51 1.45 -1.68; Ni 0.00 -2.90 -1.68; Ni -1.25 0.72 -3.75; Ni 0.00 -1.45 -3.75; Ni 1.26 0.72 -3.75"}}, "clean_surface": {"work_function_eV": {"RPBE": 4.86, "r²SCAN+rVV10": 4.98}, "top_layer's_d_band_centre_from_the_Fermi_level_eV": {"RPBE": {"Ni": -1.41}}, "largest_Hirshfeld_moment_of_an_atom_muB": {"RPBE": 0.71, "r²SCAN+rVV10": 0.84}}, "free_atom": {"moment_muB": {"RPBE": 5.0, "r²SCAN+rVV10": 5.0}, "note": "Each is that method's lowest state, while the real atom has 3 unpaired electrons (by ASE's table)."}, "run_times": ["r²SCAN+rVV10 relaxation of a bulk metal in the DFT code (1 atoms): 9 s on 8 vCPUs (AMD EPYC).", "r²SCAN+rVV10 relaxation of a clean slab (64 atoms): 390 s on 16 vCPUs (AMD EPYC).", "RPBE relaxation of a bulk metal in the DFT code (1 atoms): 8 s on 8 vCPUs (AMD EPYC).", "RPBE relaxation of a clean slab, 2 runs (64 atoms): 31 to 157 s each on 16 vCPUs (AMD EPYC).", "search for sites and paths on the learned potential PET-OMat-S v1.0.0 (65 atoms): 76 s on 8 vCPUs (AMD EPYC).", "RPBE single points that steer the search in the DFT code, 3 runs (65 atoms): 19 to 34 s each on one H100.", "search for sites and paths on the learned potential PET-OMat-S v1.0.0, corrected to the DFT points so far, 2 runs (65 atoms): 84 to 128 s each on 8 vCPUs (AMD EPYC, Intel Xeon).", "RPBE points that settle a minimum, and its search for lower states, in the DFT code, 2 runs (65 atoms): 28 to 38 s each on one H100.", "RPBE points that settle a saddle, and its search for lower states, in the DFT code (65 atoms): 45 s on one H100.", "RPBE single point of a clean slab, with the search for lower states, in the DFT code (64 atoms): 146 s on 16 vCPUs (AMD EPYC).", "RPBE states of a free atom in the DFT code (1 atoms): 31 s on 8 vCPUs (AMD EPYC).", "RPBE single points for the adatom's vibrations in the DFT code, 2 runs (65 atoms): 27 to 34 s each on one H100.", "r²SCAN+rVV10 single point of a clean slab, with the search for lower states, in the DFT code (64 atoms): 299 s on 16 vCPUs (AMD EPYC).", "r²SCAN+rVV10 states of a free atom in the DFT code (1 atoms): 96 s on 8 vCPUs (AMD EPYC).", "r²SCAN+rVV10 points that settle a minimum, and its search for lower states, in the DFT code, 2 runs (65 atoms): 52 to 102 s each on one H100.", "r²SCAN+rVV10 points that settle a saddle, and its search for lower states, in the DFT code (65 atoms): 90 s on one H100."]}